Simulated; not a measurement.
{"formula": "Mg2AuN", "space_group": "R-3m", "property": "relaxed structure and formation energy", "method": {"name": "r²SCAN", "program": "dft", "known_error": "On compounds other than oxides and halides in our tests, it missed measured formation enthalpies by 0.06 eV per atom and volumes by 1.6% on average. Its competing phases and elements may have used any of our builds. Put on one zero, their energies agreed within 0.13 meV per atom in nine of ten, but about one magnetic run in fifty ended in another state."}, "notes": ["A learned potential took the relaxation's first steps, and DFT finished it. No distortion of lower symmetry was looked for, except any that an order of spins or orbitals brings, so the crystal may be unstable against one.", "The values with spin–orbit coupling rest on a further run, with no atom moved. All the others leave it out.", "The hull is built from a list of measured and predicted phases of these elements, in the same method. Most of those were relaxed by a learned potential and then loosely by DFT, which in a few left the potential's cell as it was.", "In our tests the cohesive energies of 22 transition metals missed by 0.4 eV per atom on average, and a compound carries its elements' errors in proportion.", "The states at the Fermi level are averaged over about 0.1 eV.", "The formation energy is relative to hcp Mg, fcc Au and N₂ molecules."], "structure": {"cell": {"a": 3.191, "c": 19.648}, "sites": [["Mg", "6c", 0, 0, 0.2193], ["Au", "3a", 0, 0, 0], ["N", "3b", 0, 0, 0.5]], "relaxed_in": "r²SCAN", "before_relaxation": {"source": "a calculated one from the Alexandria database", "space_group": "R-3m", "cell": {"a": 3.198, "c": 20.161}, "sites": [["Mg", "6c", 0, 0, 0.2187], ["Au", "3a", 0, 0, 0], ["N", "3b", 0, 0, 0.5]]}}, "values": {"formation_energy_eV_per_atom": -0.658, "energy_above_hull_meV_per_atom": 97, "cohesive_energy_eV_per_atom": 3.57, "band_gap_eV": 0.0, "states_at_fermi_level_per_eV_per_atom": 0.17, "unenhanced_sommerfeld_coefficient_mJ_per_K2_per_mol_of_atoms": 0.4, "density_g_per_cm3": 7.46, "volume_Å3_per_atom": 14.44, "magnetic_order": "none", "formation_energy_with_spin_orbit_eV_per_atom": -0.65, "band_gap_with_spin_orbit_eV": 0.0, "states_at_fermi_level_with_spin_orbit_per_eV_per_atom": 0.17, "dimensions_of_bonding": 3, "is_polar": false, "nearest_neighbours_Å": {"Mg–N": 2.11, "Mg–Au": 2.9}, "neighbours": {"Mg": "3 N at 2.11 Å, 3 Mg at 2.77 Å and 3 Au at 2.90 Å", "Au": "6 Mg at 2.90 Å and 6 Au at 3.19 Å [cuboctahedron]", "N": "6 Mg at 2.11 Å [NMg₆ octahedron, angles 82 to 98°]"}, "lowest_mixture_of_other_formulas": [{"formula": "Mg3N2", "space_group": "Ia-3", "share_of_atoms": 0.625, "formation_energy_eV_per_atom": -0.922, "structure_is_from": "the Materials Project"}, {"formula": "Mg2Au3", "space_group": "I4/mmm", "share_of_atoms": 0.208, "formation_energy_eV_per_atom": -0.533, "structure_is_from": "Alexandria"}, {"formula": "MgAu3", "space_group": "Cmcm", "share_of_atoms": 0.167, "formation_energy_eV_per_atom": -0.408, "structure_is_from": "the Materials Project"}], "energy_above_that_mixture_meV_per_atom": 97}, "notes_on_the_results": {"notes": ["Through its 3 N, Mg shares edges with 3 Mg, and corners with 9 Mg (Mg–N–Mg 98 to 180°). That count leaves out Au.", "Another structure of this formula, one built by analogy with a form of Ca₂AuN, in space group Cmcm, lies 4 meV per atom above the crystal, which counts as a tie, and has nearly the same volume.", "No moments survive from a start with parallel spins.", "Its electrons could fill whole bands, but these overlap the next by at least 1.11 eV."]}, "run_times": {"relaxation_and_ground_state": ["The learned potential PET-MAD, first guess at the structure, which DFT may not use (4 atoms): 16 s on 4 vCPUs (AMD EPYC).", "r²SCAN single point, 3 runs (4 atoms): from 6 s (196 k-points, spin-polarised) to 9 s (722 k-points, spin-polarised, light settings) on 4 vCPUs (Intel Xeon), summing to 22 s.", "r²SCAN relaxation (4 atoms, 722 k-points, 6 steps): 10 s on 4 vCPUs (Intel Xeon).", "r²SCAN relaxation (4 atoms, 4,624 k-points, 6 steps): 17 s on 16 vCPUs (Intel Xeon).", "r²SCAN single point with band energies (4 atoms, 800 k-points, bands at 391 k-points): 8 s on 4 vCPUs (AMD EPYC).", "r²SCAN single point with density of states (4 atoms, 2,700 k-points): 17 s on 4 vCPUs (Intel Xeon).", "r²SCAN+SOC single point with density of states (4 atoms, 2,700 k-points): 15 s on 16 vCPUs (Intel Xeon).", "Together these used 13 vCPU-minutes."]}}